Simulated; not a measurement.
{"formula": "Ba2Pd6AlSn", "space_group": "C2/m", "property": "orbital make-up of the electronic states", "method": {"name": "r²SCAN, with Löwdin's projections of the states", "program": "our DFT code", "known_error": "In our tests on 61 crystals, our DFT code and VASP agreed within 0.05 eV on a centre and 1 point on a share nine times in ten, but another choice of orbitals often changes a share by 10 to 60% of itself, and typically moves a centre by 0.1 eV, or by 0.3 for an early metal's d and 0.7 for a metal's p."}, "notes": ["Our DFT code projects the states on free atoms' orbitals, made orthogonal by Löwdin's method, and our own script averages over energy, so counts and shares are approximate.", "A shell's centre is the mean energy of the middle 80% of its filled states, over all its element's atoms, and its marks are the means around their 10% and 90% points. Its count includes its share of the bonds, so a formally empty shell has one too.", "Energies are from the Fermi level, and states are counted down to −12 eV, or −17 for Ba 5p, Al 3p, Sn 5s and Sn 5p. A shell may have gaps between its marks, so its centre is a mean and needn't be a level. Weight in a distant band can pull a mark far out, and the centre too.", "Densities of states are of both spins, and are converged to about 5%, except beside narrow peaks and in dips. Those at the Fermi level are averaged over about 0.1 eV, so beside a steep edge they take in its tail.", "The rest of the states lies in shells that aren't named, such as most elements' outer s, or in no orbital, as between the atoms. Most metals' empty p shells aren't projected on, so their neighbours' counts and shares take in part of that weight.", "The empty d shell of Ba is projected on for the shares, and not for the counts.", "The d shell of Ba is wide enough to take in part of the neighbours' states, so its weight at the Fermi level can be too high.", "These states are calculated without spin–orbit coupling, which would split Ba 5p and Sn 5p."], "structure": {"cell": {"a": 12.412, "b": 5.767, "c": 8.47, "beta": 130.64}, "sites": [["Ba", "4i", 0.2537, 0, 0.7039], ["Pd", "4i", 0.2459, 0, 0.1145], ["Pd", "8j", 0.0293, 0.244, 0.7853], ["Al", "2a", 0, 0, 0], ["Sn", "2d", 0, 0.5, 0.5]], "relaxed_in": "r²SCAN", "starting_structure": "a calculated one from the Alexandria database"}, "values": {"filled_shells": {"Ba 5p": {"electrons_per_atom": 6.0, "centre_eV": -13.57, "lower_mark_eV": -13.7, "upper_mark_eV": -13.2}, "Pd 4d": {"electrons_per_atom": 9.5, "centre_eV": -2.8, "lower_mark_eV": -4.2, "upper_mark_eV": -1.5}, "Al 3p": {"electrons_per_atom": 2.2, "centre_eV": -2.68, "lower_mark_eV": -5.1, "upper_mark_eV": -0.5}, "Sn 5s": {"electrons_per_atom": 1.4, "centre_eV": -7.94, "lower_mark_eV": -8.7, "upper_mark_eV": -3.1}, "Sn 5p": {"electrons_per_atom": 2.9, "centre_eV": -2.83, "lower_mark_eV": -5.2, "upper_mark_eV": -0.5}}, "states_at_the_fermi_level_per_eV_per_atom": 0.34, "mean_states_per_eV_per_atom_in_ranges_from_the_fermi_level": {"−1.5 to 0 eV": 0.52, "−0.3 to 0 eV": 0.26, "0 to 0.3 eV": 0.39, "0 to 1.5 eV": 0.42}, "shares_at_the_fermi_level_percent": {"Pd 4d": 30, "Sn 5p": 20, "Ba 5d": 13, "Al 3p": 12, "Sn 5s": 1, "the rest": 24}, "states_at_the_fermi_level_per_eV_per_atom_of_its_element": {"Ba 5d": 0.22, "Pd 4d": 0.17, "Al 3p": 0.42, "Sn 5s": 0.038, "Sn 5p": 0.7}}, "ground_state": {"method": "r²SCAN", "program": "our DFT code", "energy_above_hull_meV_per_atom": 92, "magnetic_order": "none"}, "notes_on_the_results": {"notes": ["Within 1.5 eV of the Fermi level the density of states, per eV and atom and averaged over about 0.1 eV, is highest (1.44) at the lower end of that range. Within 1.5 eV of the Fermi level it is lowest (0.22) at −0.25 eV."]}, "run_times": {"this_property": ["Our DFT code, r²SCAN single point with density of states, 2 runs (10 atoms, 7×7×7 k-mesh, 14×14×14 k-mesh for the density of states): 2.1 to 3.2 min each on 16 vCPUs (Intel Xeon).", "Of these, the runs added for the analysis of the shells (methods run: r²SCAN) used 51 vCPU-minutes.", "Of these, the runs added for the analysis of the Fermi level (methods run: r²SCAN) used 34 vCPU-minutes.", "A calculation may also rest on runs that weren't added for it."]}}